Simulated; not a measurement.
{"formula": "Y3Co8Al", "space_group": "R3m", "property": "relaxed structure and formation energy", "method": {"name": "r²SCAN", "program": "dft", "known_error": "On magnetic metals in our tests, it missed measured formation enthalpies by 0.08 eV per atom and volumes by 2% on average. Its competing phases and elements may have used any of our builds. Put on one zero, their energies agreed within 0.13 meV per atom in nine of ten, but about one magnetic run in fifty ended in another state."}, "notes": ["A learned potential took the relaxation's first steps, and DFT finished it. No distortion of lower symmetry was looked for, except any that an order of spins or orbitals brings, so the crystal may be unstable against one.", "The hull is built from a list of measured and predicted phases of these elements, in the same method. Most of those were relaxed by a learned potential and then loosely by DFT, which in a few left the potential's cell as it was.", "In our tests the cohesive energies of 22 transition metals missed by 0.4 eV per atom on average, and a compound carries its elements' errors in proportion.", "The states at the Fermi level are averaged over about 0.1 eV.", "A label such as Y1 counts that element's sites, in the structure's order.", "The formation energy is relative to hcp Y (ferromagnetic in r²SCAN, unlike the real metal; the moments lower that metal by about 40 meV per Y atom), ferromagnetic fcc Co (lower in r²SCAN than its usual form) and fcc Al.", "Our list of phases has no other structure of this formula, so none was compared.", "r²SCAN puts the magnetic metals Cr, Fe and Co too low in energy beside many of their compounds, so one that has been made can seem unstable, most of all where that element is among its competing phases. In our tests, the formation energies of CoSb, Co₂P, Zr₂Co, HfCo₂, FeGe, FeSi and Cr₃Si lay about 0.1 to 0.2 eV per atom above measured ones, but those of Pt's alloys with Cr or Fe (CrPt₃, FePt, FePt₃ and Fe₃Pt) lay about as far below.", "r²SCAN can give a metal moments that are too large, or that the real one lacks, and can choose the wrong order."], "structure": {"cell": {"a": 5.004, "c": 24.53}, "sites": [["Y", "3a", 0, 0, 0], ["Y", "3a", 0, 0, 0.1284], ["Y", "3a", 0, 0, 0.5083], ["Co", "3a", 0, 0, 0.3123], ["Co", "3a", 0, 0, 0.8157], ["Co", "9b", 0.1622, 0.8378, 0.9014], ["Co", "9b", 0.168, 0.832, 0.3957], ["Al", "3a", 0, 0, 0.6301]], "relaxed_in": "r²SCAN", "before_relaxation": {"source": "a calculated one from the Alexandria database", "space_group": "R3m", "cell": {"a": 4.986, "c": 24.527}, "sites": [["Y", "3a", 0, 0, 0], ["Y", "3a", 0, 0, 0.1274], ["Y", "3a", 0, 0, 0.508], ["Co", "3a", 0, 0, 0.3146], ["Co", "3a", 0, 0, 0.8152], ["Co", "9b", 0.1654, 0.8346, 0.9014], ["Co", "9b", 0.1693, 0.8307, 0.396], ["Al", "3a", 0, 0, 0.6304]]}}, "values": {"formation_energy_eV_per_atom": -0.118, "energy_above_hull_meV_per_atom": 87, "cohesive_energy_eV_per_atom": 4.6, "band_gap_eV": 0.0, "states_at_fermi_level_per_eV_per_atom": 0.97, "unenhanced_sommerfeld_coefficient_mJ_per_K2_per_mol_of_atoms": 2.29, "density_g_per_cm3": 7.17, "volume_Å3_per_atom": 14.77, "magnetic_order": "ferromagnetic", "kind_of_order_is_decided_in_this_method": true, "net_moment_μB_per_formula_unit": 10.62, "dimensions_of_bonding": 3, "is_polar": true, "nearest_neighbours_Å": {"Co–Co": 2.41, "Y–Co": 2.8, "Co–Al": 2.82}, "neighbours": {"Y1": "12 Co (3 at 2.80 and 9 at 2.93 Å), 3 Al at 3.02 Å and 1 Y at 3.15 Å", "Y2": "12 Co (3 at 2.93, 6 at 2.98 and 3 at 3.00 Å) and 4 Y (3 at 3.11 and 1 at 3.15 Å)", "Y3": "12 Co (6 at 2.90, 3 at 2.96 and 3 at 3.12 Å), 1 Al at 2.99 Å and 3 Y at 3.11 Å", "Co1": "6 Co (3 at 2.41 and 3 at 2.51 Å), 3 Al at 2.91 Å and 3 Y at 2.93 Å [icosahedron]", "Co2": "6 Co (3 at 2.53 and 3 at 2.56 Å) and 6 Y (3 at 2.93 and 3 at 2.96 Å) [icosahedron]", "Co3": "6 Co at 2.41 to 2.57 Å, 4 Y (1 at 2.80, 2 at 2.90 and 1 at 3.00 Å) and 2 Al at 2.93 Å [icosahedron]", "Co4": "6 Co at 2.48 to 2.56 Å, 1 Al at 2.82 Å and 5 Y (2 at 2.93, 2 at 2.98 and 1 at 3.12 Å) [icosahedron]", "Al": "12 Co (3 at 2.82, 3 at 2.91 and 6 at 2.93 Å) and 4 Y (1 at 2.99 and 3 at 3.02 Å)"}, "lowest_mixture_of_other_formulas": [{"formula": "Y3Co8", "space_group": "Im-3m", "share_of_atoms": 0.808, "formation_energy_eV_per_atom": -0.14, "structure_is_by_analogy": true}, {"formula": "CoAl", "space_group": "Pm-3m", "share_of_atoms": 0.107, "formation_energy_eV_per_atom": -0.537, "structure_is_from": "the Materials Project"}, {"formula": "Y7Co6Al7", "space_group": "P4/mbm", "share_of_atoms": 0.085, "formation_energy_eV_per_atom": -0.397, "structure_is_by_analogy": true}], "energy_above_that_mixture_meV_per_atom": 87}, "run_times": {"relaxation_and_ground_state": ["The learned potential PET-OMat, first guess at the structure, which DFT may not use (12 atoms): 9 s on 4 vCPUs (AMD EPYC).", "r²SCAN single point, 11 runs (12 atoms): from 24 s (256 k-points, light settings) to 71 s (256 k-points, spin-polarised, light settings) on 4 vCPUs (Intel Xeon), summing to 8.9 min.", "r²SCAN single point, 17 runs (spin-polarised): from 19 s to 71 s (both of those: 24 atoms, 128 k-points, light settings) on 16 vCPUs, summing to 11 min.", "r²SCAN relaxation, 7 runs (spin-polarised): from 27 s (12 atoms, 256 k-points, 2 steps) to 87 s (12 atoms, 256 k-points, 11 steps) on 16 vCPUs, summing to 6.5 min.", "r²SCAN single point (12 atoms, 256 k-points, spin-polarised, light settings): 2.0 min on 4 vCPUs (Intel Xeon).", "r²SCAN single point with band energies (12 atoms, 512 k-points, bands at 150 k-points, spin-polarised): 74 s on 16 vCPUs (Intel Xeon).", "Together these used 5.8 vCPU-hours."]}}